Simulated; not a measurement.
{"formula": "BeGeN2", "space_group": "I-42d", "property": "point defect", "of": {"defect": "N on Ge's site"}, "method": {"name": "r²SCAN supercell at one k-point, searched from several starting structures in PBEsol, corrected for its size, and set against HSE06's band edges", "program": "VASP 6.6.1, with our DFT code for the band edges and the permittivity, and pydefect 0.10.1 for the correction"}, "notes": ["Charges from +1 to −3 were calculated, in a supercell of 96 atoms whose images lie 9.8 Å apart. There, at one mean-value k-point, away from Γ, VASP relaxed 17 defect structures with PBEsol, and then, with r²SCAN, the best at each charge that the defect held. A relaxation stops, often at its first step in the second functional, once it is predicted to gain under 4 meV more in the first or 8 meV in the second, and that gain is counted. One that runs out of steps may have up to 50 meV left. The size correction (after Kumagai and Oba) uses a static permittivity of 8.9 to 9.5 by axis.", "The remaining notes are on the crystal's structure and ground state.", "The gap in r²SCAN is typically 20 to 30% too narrow, by our tests."], "caution": "Some of these results are doubtful; see the notes after them.", "structure": {"cell": {"a": 4.177, "c": 8.429}, "sites": [["Be", "4a", 0, 0, 0], ["Ge", "4b", 0, 0, 0.5], ["N", "8d", 0.2321, 0.25, 0.125]], "relaxed_in": "r²SCAN", "starting_structure": "a calculated one from the Alexandria database"}, "values": {"host_band_gap_eV": 4.46, "stable_charges": [1, 0, -1, -2], "transition_levels": [{"charges": "+1/0", "above_valence_band_eV": 2.1, "below_conduction_band_eV": 2.36}, {"charges": "0/-1", "above_valence_band_eV": 3.24, "below_conduction_band_eV": 1.22}, {"charges": "-1/-2", "above_valence_band_eV": 3.43, "below_conduction_band_eV": 1.03}], "formation_energy_with_fermi_level_at_valence_band_top_eV": {"+1": 5.46, "0": 7.57, "-1": 10.81, "-2": 14.23, "-3": 18.88}, "formation_energy_with_fermi_level_in_mid_gap_eV": 7.57, "growth_for_these_energies": {"chemical_potentials_from_elements_at_0_K_eV": {"N": -0.76, "Ge": 0.0}, "in_equilibrium_with": ["elemental Ge", "solid Be₃N₂ from the Materials Project"]}, "unpaired_electrons": {"+1": 0, "0": 1, "-1": 0, "-2": 1}, "capture_of_a_carrier": {"charge_before": 1, "captures": "electron", "zero_phonon_line_eV": 2.36, "relaxation_energy_eV": 2.39, "mean_phonon_energy_meV": 47, "huang_rhys_factor": 50.6, "classical_barrier_to_nonradiative_capture_eV": 0.0, "emission_peak_if_radiative_eV": null, "emission_width_at_300_K_eV": null}}, "ground_state": {"method": "r²SCAN", "program": "our DFT code", "energy_above_hull_meV_per_atom": 0, "magnetic_order": "none"}, "notes_on_the_results": {"notes": ["Aligned by the mean electrostatic potential, HSE06's valence-band top lies 0.60 eV below r²SCAN's, and its conduction-band bottom 0.07 eV above r²SCAN's, whose gap is 3.79 eV with the supercell's settings. Unless it is said below, a deep level stays put while those edges move, so its depth changes by that edge's shift.", "At a charge of +1, it has 4 N at 1.54 Å, where Ge had 4 N at 1.86 Å. At a charge of 0, with one unpaired electron and 81% of the atoms' spin on two N, it has 3 N at 1.48 to 1.51 Å, where Ge had 4 N at 1.86 Å (of which 1 N is now 2.30 Å away), and lies 0.3 Å off the site. At a charge of −1, it has 3 N at 1.50 to 1.54 Å, where Ge had 4 N at 1.86 Å (of which 1 N is now 2.82 Å away), and lies 0.8 Å off the site. At a charge of −2, with one unpaired electron and 57% of the atoms' spin on one N, it has 2 N at 1.46 Å, where Ge had 4 N at 1.86 Å (of which 2 N are now 2.37 to 2.88 Å away), and lies 0.9 Å off the site.", "By these energies the crystal can't form from N₂ at 1000 K and 1 bar (−1.03 eV for N), so the growth that needs the least of that gas is taken, whether or not it is the best.", "At a charge of +1 the defect can capture an electron from the conduction-band bottom, which frees 2.36 eV. The atoms then move, by 2.7 amu^½ Å in mass-weighted distance, and give 2.39 eV to phonons, which is more than that, so it gives off no light. Of that relaxation, 0.18 eV is the correction for the cell's size, mostly for the ions' polarisation beyond it. The motion and its forces are only those within the cell. By the forces that set off that motion, the phonons' mean energy is 47 meV, and so the Huang–Rhys factor is 51. The two states' parabolas cross 0.00 eV up, which is the classical barrier to capture without light. Any error in HSE06's gap passes into these energies. Stiff modes rule the phonons' mean energy, so the Huang–Rhys factor is a lower bound. In our tests in GaN, this method's emission peaks were 0.15 to 0.9 eV too low.", "The size correction reaches 2.3 eV, so the energy at a charge of −3 is less sure. The charge −1 is stable by only 0.09 eV, which is within this method's error, so it may not be stable at all. Only the nearest neighbours are listed, so longer bonds may be left out. HSE06 often makes so wide a gap too narrow, by a few tenths of an eV or, in the widest, by over 2 eV, so levels may lie further from one edge or both than is given, and one just inside the true gap may be missed. The edges' error also passes into the formation energies of charged states, and of those with a shallow or localised carrier.", "Another form of this crystal is 3 meV per atom lower, so this one may be unstable to a distortion that this supercell can't hold."], "on_the_method": {"known_error": "This sort of defect wasn't checked systematically, but donors' levels deeper than 0.1 eV were 0.4 eV from measured ones on average, and anion vacancies' 0.6 eV; formation energies were 0.5 eV off for Schottky and Frenkel pairs, nearly all in halides, and a like calculation of neutral oxygen vacancies was 0.8 eV off."}}, "run_times": {"this_property": ["Our DFT code, r²SCAN single point (8 atoms, 128 k-points): 6 s on 4 vCPUs (AMD EPYC).", "Our DFT code, HSE06 single point with band energies (8 atoms, 75 k-points, bands at 1 k-point): 10 s on 16 vCPUs (AMD EPYC).", "Our DFT code, r²SCAN single point with band energies (8 atoms, 245 k-points, bands at 4 k-points): 4 s on 4 vCPUs (AMD EPYC).", "Our DFT code, r²SCAN DFPT Γ-point phonons, permittivity and Born charges with their ground state (8 atoms, 128 k-points, further k-points of its own for the field's response): 21 s on 4 vCPUs (AMD EPYC).", "pydefect, finite-size charge corrections, 19 runs: 2 to 3 s each on 4 vCPUs (AMD EPYC), summing to 40 s.", "Its runs, timed or not, include those on the perfect crystal, and any on an element, but not those behind its hull of competing phases."]}}